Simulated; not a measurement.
{"formula": "Zr3CoC", "space_group": "Cmcm", "property": "barrier to an atom's migration", "of": {"atom": "C", "mechanism": "vacancy", "path": "the easiest that leads in all three directions"}, "method": {"name": "r²SCAN in a supercell, on paths from nudged elastic bands in the learned potential PET-OMat", "program": "The DFT code, with UPET 0.3.1 and ASE 3.30 for the paths", "known_error": ""}, "notes": ["The barrier is the least energy, above the lowest form of one isolated vacancy, at which the hops that were found join into one network in three directions. The energy to make the vacancy, its binding to other defects, and zero-point motion are left out.", "The supercell has 80 atoms and repeats every 11.1 Å, with the crystal's lattice held. The vacancy is neutral, since the crystal is a metal.", "The potential's own figures and the size corrections come from structures that the learned potential PET-OMat relaxed and DFT didn't. The potential was trained on PBE.", "Each energy has its own size correction, for the strain between the defect and its periodic copies, which the potential finds in a cell of 320 atoms.", "The search follows a limited number of forms and hops, and can miss a lower path.", "Fixed settings of the search for hops, unless a run says otherwise: BFGS relaxes the defect's forms to 0.015 eV/Å or for 150 steps, whichever comes first. Each hop is first relaxed halfway along, in up to 5 of the roomiest ways past the atoms in between. Only hops that may bear on a barrier, and a few more, get a band, by one of those ways. Another way gets one only if its middle lies below that band's top, so a lower way can be missed. A band starts with 5 to 9 images between its ends, and has springs of 1 eV/Å² and the improved tangent. FIRE moves it to 0.3 eV/Å or for 25 steps, and then, with its top image climbing and looser limits for the others, to 0.04 eV/Å or for 80 steps. A band that passes a resting place is split there. A top image that hasn't settled is then moved on its own, by BFGS. A hop is given up if its ends relax to other places, if over 0.12 eV/Å is left on its top image, or if an atom jumps over 2.2 Å between images. In a larger cell BFGS relaxes each form and saddle to 0.01 eV/Å or for 110 steps, with a saddle kept from moving along its unstable mode, or along its band if none is found. It counts as lost there if its fastest atom's distance to one of its 4 nearest neighbours changes by over 0.3 Å. Any band still running 120 minutes into the search is stopped, and so is any relaxation at 180 minutes.", "Fixed settings of the denser bands in PET-OMat: up to 12 hops that still have no saddle, and may decide the easiest path or the barrier that was asked for, get such bands from two starts, and keep the lower. Those have 7 to 35 images between their ends, whatever number the run has set, and springs of 5 eV/Å². FIRE moves them whole for up to 250 steps, and only then do their top images climb, by BFGS. They are given up 220 minutes into the search, and in this potential the search's other two limits on time are 180 minutes longer than usual.", "Fixed settings of DFT's correction of a hop: it takes up to 10 quasi-Newton steps, which start from the potential's force constants and move no atom over 0.2 Å. They end once the next is predicted to change the energy by under 0.02 eV, or 0.06 after the last that is allowed, and that change is added. A saddle whose first forces reach 0.15 eV/Å (rms) is also tested by a step off it, if any step is left.", "The remaining notes are on the crystal's structure and ground state.", "r²SCAN puts the magnetic metals Cr, Fe and Co too low in energy beside many of their compounds, so one that has been made can seem unstable, most of all where that element is among its competing phases.", "r²SCAN can give a metal moments that are too large, or that the real one lacks, and can choose the wrong order."], "caution": "Some of these results are doubtful; see the notes after them.", "structure": {"cell": {"a": 3.319, "b": 11.338, "c": 8.896}, "sites": [["Zr", "4c", 0, 0.0677, 0.25], ["Zr", "8f", 0, 0.3681, 0.0647], ["Co", "4c", 0, 0.7491, 0.25], ["C", "4a", 0, 0, 0]], "relaxed_in": "r²SCAN", "starting_structure": "a calculated one from the Open Quantum Materials Database"}, "values": {"barrier_in_all_three_directions_eV": 3.57, "hops_calculated_in_DFT": [{"between": "two C sites", "length_Å": 5.91, "direction": "along ⟨110⟩", "saddle_above_the_lowest_form_eV": 3.57}], "neighbours_of_the_moving_atom": {"at_the_limiting_saddle": "2 Co at 2.04 Å and 2 Zr at 2.07 Å", "nearest_other_atom_there": "Zr at 2.83 Å", "nearest_Co_there_had_they_not_moved": "2.37 Å", "nearest_Co_when_it_is_on_its_lattice_site": "6 at 3.61 to 3.96 Å"}, "size_correction_in_the_barrier_eV": 0.0, "by_the_learned_potential_alone": {"barrier_in_all_three_directions_eV": 3.36, "energies_along_the_limiting_hop_without_size_correction_eV": [0.0, 0.17, 1.05, 2.05, 2.55, 2.72, 2.75, 2.71, 2.8, 2.67, 1.86, 2.02, 3.0, 3.36, 2.9, 2.32, 1.82, 1.62, 1.69, 1.59, 1.6, 1.77, 2.13, 2.55, 2.8, 2.77, 2.74, 2.71, 2.74, 2.75, 2.71, 2.6, 2.32, 1.77, 0.89, 0.15, 0.0], "limiting_hop_bows_by_Å": 1.1}}, "ground_state": {"method": "r²SCAN", "program": "dft", "energy_above_hull_meV_per_atom": 70, "magnetic_order": "antiferromagnetic", "kind_of_order_is_decided_in_this_method": false}, "notes_on_the_results": {"notes": ["The path also needs 1 other kind of hop, with a lower saddle, which this calculation left to the potential. The search tries no hop longer than 6.3 Å, and the 3.57 eV hop is nearly that long, so it may have missed a lower path.", "In the potential, and before any correction for the cell's size, the limiting hop has a resting place on the way, 1.77 eV below the saddle.", "The supercell's net moment is 0.0 μB with the vacancy at rest, and 0.5 at the saddle. Each was started from one pattern of spins, and other states of the spins or orbitals, which weren't searched, could shift the barrier.", "On the potential's vacancy and saddle, r²SCAN found forces of 0.10 eV/Å (rms). Relaxing them in r²SCAN moved atoms by up to 0.07 Å. That took 1 step for the vacancy and 1 step for the saddle.", "Of 4 candidate hops, the potential has a finished band for each. With no correction for the cell's size, it has the limiting hop's top at 3.36 eV. The lowest hops that this calculation left to the potential are one of 3.32 Å along a, with its top at 2.34 eV; one of 4.45 Å along c, at 2.56 eV; one of 5.55 Å along ⟨201⟩, at 2.90 eV.", "The easiest path, which crosses the crystal along a, takes 2.47 eV, by a calculation that rests partly on structures which only the potential relaxed.", "The potential's own barrier is rough, as any over 3 eV is, since a potential learns few cells that are so squeezed. PET-OMat takes no spins as input, and learned mostly from parallel ones.", "In the supercell the potential has 2.34 eV for the saddle that limits its own easiest path, and on the same structures, with no atom moved, a second potential, MACE-MPA-0, has 2.43 eV.", "The remaining notes are on the crystal's structure and ground state.", "The magnetic order is undecided, since the lowest states are too close to rank with confidence."]}, "run_times": {"this_property": ["The learned potential PET-OMat, relaxations and nudged elastic bands for a vacancy's hops, then single points of the smaller cell in MACE-MPA-0 (79 atoms, at least 4 paths, minima and saddles relaxed again with 319 atoms): 46 min on 16 vCPUs (AMD EPYC).", "The learned potential PET-OMat, finite-difference Hessian to precondition DFT's steps, 2 runs (79 atoms): 35 to 37 s each on 4 vCPUs (Intel Xeon).", "r²SCAN single point, 4 runs (79 atoms, 48 k-points, spin-polarised): 5.1 to 9.7 min each on 16 vCPUs (Intel Xeon), summing to 31 min.", "Together these used 21 vCPU-hours."]}}